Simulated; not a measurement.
{"formula": "TiTa2Nb", "space_group": "P4/mmm", "property": "magnetic ground state among collinear orders", "method": {"name": "r²SCAN", "program": "dft", "known_error": "On metals with no moment on V to Ni or in an f shell in our tests, it told rightly whether a magnet has a net moment or is an antiferromagnet in 4 of 7, gave moments to 7 of 18 that have no magnetic order, and made weak magnets' moments several times too large. Its competing phases and elements may have used any of our builds. Put on one zero, their energies agreed within 0.13 meV per atom in nine of ten, but about one magnetic run in fifty ended in another state."}, "notes": ["The moments are spins alone, and a site's is that within a sphere whose radius is about 0.4 of its atom's shortest bond.", "The values with spin–orbit coupling rest on a further run, with no atom moved and the spins started along c. All the others leave it out.", "r²SCAN can give a metal moments that are too large, or that the real one lacks, and can choose the wrong order."], "caution": "Some of these results are doubtful; see the notes after them.", "structure": {"cell": {"a": 4.649, "c": 3.29}, "sites": [["Ti", "1a", 0, 0, 0], ["Ta", "2e", 0, 0.5, 0.5], ["Nb", "1c", 0.5, 0.5, 0]], "relaxed_in": "r²SCAN", "starting_structure": "a calculated one from the Alexandria database"}, "values": {"magnetic_order": "antiferromagnetic", "kind_of_order_is_decided_in_this_method": true, "net_moment_μB_per_formula_unit": 0.0, "site_moments_μB": {"Ti": [0.58, -0.58]}, "with_spin_orbit": {"sizes_of_spin_moments_μB": {"Ti": 0.49}}, "without_it_on_the_same_k_points": {"sizes_of_spin_moments_μB": {"Ti": 0.55}}, "list_of_orders": [{"order": "the ground state's order (spins opposed in all of the Ti–Ti pairs at 3.30 Å and half at 4.64 Å)", "energy_meV_per_magnetic_atom": -8.2}, {"order": "spins opposed in all of the Ti–Ti pairs at 3.30 Å and 3/4 at 4.64 Å", "energy_meV_per_magnetic_atom": -5.8}, {"order": "spins opposed in all of the Ti–Ti pairs at 3.30 Å and none at 4.64 Å", "energy_meV_per_magnetic_atom": -2.7}, {"order": "parallel spins (0.3 μB on Ti)", "energy_meV_per_magnetic_atom": 0}]}, "ground_state": {"method": "r²SCAN", "program": "dft", "energy_above_hull_meV_per_atom": 58}, "notes_on_the_results": {"notes": ["By their coarse meshes of k-points, the list's energies can be several meV off.", "Spins are opposed in all of the Ti–Ti pairs at 3.29 Å and in half at 4.65 Å. The spins form alternating (101) layers, 2.7 Å apart.", "This is the lowest state found from eight collinear starts. The list's distances and energies, per Ti, are from rougher runs with fewer k-points, on the structure relaxed from parallel spins. With the two compared states relaxed and with the full k-points, this state lies 8.6 meV per Ti below parallel spins. The list leaves out the state without moments, which lies at +2.7.", "In its magnetic order, a distortion strains the crystal by up to 0.4%, which is averaged out in the structure that is given."]}}